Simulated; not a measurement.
{"molecule": "Si(OH)(OtBu)3", "what": "How tris(tert-butoxy)(hydroxy)silane ionises, takes up an electron and breaks into ions, in the gas", "formula": "C12H28O4Si", "ligands": {"OH": "hydroxo", "OtBu": "tert-butoxo"}, "about": "Each species is calculated as one molecule in vacuum, in its lowest form found. Molecules are chosen to fill series, and some have never been made.", "series": ["The ions of Si(OH)X3, in the gas", "The ions of Si(OH)(OtBu)ₙ, in the gas", "Ions by the loss of OH from Si(OH)X3, in the gas", "Ions by the loss of OH from Si(OH)(OtBu)ₙ, in the gas", "Ions by the loss of X from Si(OH)X3, in the gas", "Ions by the loss of OtBu from Si(OH)(OtBu)ₙ, in the gas"], "method": {"program": "PySCF 2.15.1, with density fitting. Our own code converges most of its orbitals, by direct minimisation, moves the atoms, and does some of its sums in a faster order.", "structures": "Relaxed in ωB97X-D3(BJ) and def2-TZVP (def2-SVP on C and H past 12 atoms), with core potentials beyond Kr, and with diffuse s and p functions for an anion. Differences of its forces gave the harmonic vibrations. Hirshfeld's charges and spins rest on spherical, spin-restricted Hartree–Fock atoms in their ground configurations, with fractional fillings.", "search": "A neutral's shapes, conformers and spins were searched with the learned potential OrbMol-v2, and then with DFT. Each ion was relaxed in its likely spins, first in def2-SVP, from the neutral's structure, from forms that the potential proposed and, with up to 8 atoms, from stretched and bent ones. It's the lowest form that any start reached, even if its bonds changed. Other isomers weren't searched for, and may lie lower.", "energies": "Differences of single points on those structures, with all electrons and scalar relativity (X2C), in x2c-TZVPPall with diffuse s, p and d functions (on H, x2c-TZVPall with a diffuse s). Each electronic state is the lowest found in ωB97X-D3(BJ), and the other methods start from it. Open shells are unrestricted, and so is a singlet where that was found to lower it. The main method is ωB97M-V, whose VV10 term is added after convergence, and B2GP-PLYP is a double hybrid. Each species has the spin that is lowest in ωB97M-V, unless all three other functionals put another lower. PBE0, and r²SCAN more so, tend to spread a hole or an extra electron too widely, which makes such ions too stable. An anion counts only if it holds its electron, in ωB97M-V and at its own structure, since the energy of one that doesn't depends on the basis.", "shared_terms": "Every method's value includes the same spin–orbit shift, from two-component X2C with Boettger's screening, in a split-valence basis, with 30% exact and 70% non-collinear Slater exchange, whose spin part is scaled where a transition metal's spin would otherwise change. In tests that scaling itself lowered a state by up to 0.14 eV (2% of an ionisation energy), and which states had it isn't recorded. The shift can also miss much of a degenerate level's lowering, which matters most in small radicals of heavy metals. Adiabatic values and thresholds are for 0 K, with the same unscaled zero-point energies. Vertical ones have none. An affinity is positive where the anion lies below the neutral.", "neutrals_whose_search_was_refined_in_PBE0-D3(BJ)_in_dft": ["Si(OH)(OtBu)3", "Si(OtBu)3", "OH", "Si(OH)(OtBu)2", "OtBu"]}, "checks_against_measurements": ["On 58 measured vertical ionisation energies of main-group molecules (all closed-shell, and mostly halides, hydrides and organics), ωB97M-V is off by a mean of 0.14 eV (1.3%), which passes the limit of 3% that was set beforehand, as do its trends. It had no case like this one, so this counts as unchecked.", "On 34 measured adiabatic ionisation energies of main-group molecules (mostly small hydrides, halides and alkyls, and none of Ga, In, Sn or Zn), ωB97M-V is off by a mean of 0.16 eV (1.6%), which passes the limit of 3% that was set beforehand, as do its trends. It had no case like this one, so this counts as unchecked.", "On 16 measured thresholds of dissociative ionisation (of halomethanes, three hydrides and three carbonyls), ωB97M-V is off by a mean of 0.25 eV (2.1%), which passes the limit of 3% that was set beforehand, as do its trends. It had no case like this one, so this counts as unchecked.", "Vertical affinities and the other thresholds have no check of their own."], "check_of_the_search": "120 of these molecules, of up to 25 atoms, were drawn at random and calculated again from other starts, with twice the search. Of 63 main-group ones, 59 kept their ionisation energies and adiabatic affinity within 0.05 eV (about 0.5% of an ionisation energy), and in 1 a value changed by over 0.2 eV or only one search found the ion. Of 57 with a transition metal, 54 kept their ionisation energies and adiabatic affinity within 0.05 eV (about 0.5% of an ionisation energy), and in none a value changed by over 0.2 eV or only one search found the ion.", "check_in_a_second_code": "Psi4 1.11 repeated ωB97M-V's single points for 56 small molecules drawn at random, from its own first guess and with no search for the electronic state. Of 99 adiabatic ionisation energies and affinities, 88 agree within 0.02 eV (about 0.2% of an ionisation energy, or 1% of an affinity), and 9 differ by over 0.1 eV. In 8 of those Psi4's total energies are the higher, as they would be if it stopped in a higher state. The median difference is 0.3 meV. ", "ionisation": {"vertical_ionisation_energy": {"eV": {"ωB97M-V": 9.73, "PBE0-D3(BJ)": 9.18, "r²SCAN-D4": 8.71, "B2GP-PLYP-D3(BJ)": 9.58}, "agreement": "They agree on its sign, and span 1.02 eV (10% of ωB97M-V's).", "of_which_eV": {"spin–orbit": 0.0}}, "adiabatic_ionisation_energy": {"eV": {"ωB97M-V": 9.0, "PBE0-D3(BJ)": 8.78, "r²SCAN-D4": 8.57, "B2GP-PLYP-D3(BJ)": 9.01}, "agreement": "They agree on its sign, and span 0.44 eV (5% of ωB97M-V's).", "of_which_eV": {"zero-point": -0.07, "spin–orbit": 0.0}}, "the_ion's_relaxation_from_the_neutral's_structure_in_ωB97M-V_eV": -0.67, "the_orbital_that_is_emptied_in_ωB97M-V": {"percent_on": {"O 2p": 67, "C 2p": 26}, "rms_radius_Å": 2.3, "without_that_electron_it_is_a": "doublet"}}, "attachment": {"notes": ["At the neutral's structure, Si(OH)(OtBu)3⁻ isn't bound in these calculations, so no vertical affinity is given.", "No form of Si(OH)(OtBu)3⁻ was found that holds its electron and lies less than 1 eV above Si(OH)(OtBu)3, in ωB97X-D3(BJ) and without zero-point energy."]}, "breaking": {"a_threshold_is": "The least energy that an electron has to bring, for two parts at rest in their lowest forms. An ion can appear later than that, since no barrier or rate of breaking is calculated, and attachment happens only at the molecule's resonances, which aren't calculated either. A negative threshold means that the step gives out energy. To break a bond into neutrals or an ion pair, an electron usually has to excite the molecule first, which can take several eV more than the energy given. Only the breaks that are listed were calculated, and another, such as one within a ligand or the loss of H2 or HX, may need less.", "breaks": [{"parts": [{"species": "Si(OtBu)3", "name": "tris(tert-butoxo)silicon", "spins": {"Si(OtBu)3": "doublet", "Si(OtBu)3⁺": "singlet", "Si(OtBu)3⁻": "singlet"}, "in_ωB97M-V_eV": {"adiabatic ionisation energy": 5.23, "adiabatic electron affinity": 1.42}}, {"species": "OH", "name": "hydroxyl radical", "spins": {"OH": "doublet", "OH⁺": "triplet", "OH⁻": "singlet"}, "in_ωB97M-V_eV": {"adiabatic ionisation energy": 12.98, "adiabatic electron affinity": 1.7}}], "thresholds": [{"bond dissociation energy at 0 K": "Si(OH)(OtBu)3 → Si(OtBu)3 + OH", "eV": {"ωB97M-V": 5.99, "PBE0-D3(BJ)": 5.65, "r²SCAN-D4": 5.63, "B2GP-PLYP-D3(BJ)": 5.85}, "agreement": "They agree on its sign, and span 0.36 eV (6% of ωB97M-V's).", "of_which_eV": {"zero-point": -0.2, "spin–orbit": 0.0}}, {"dissociative ionisation": "e⁻ + Si(OH)(OtBu)3 → Si(OtBu)3⁺ + OH + 2 e⁻", "eV": {"ωB97M-V": 11.22, "PBE0-D3(BJ)": 11.07, "r²SCAN-D4": 11.08, "B2GP-PLYP-D3(BJ)": 11.1}, "agreement": "They agree on its sign, and span 0.15 eV (1% of ωB97M-V's).", "of_which_eV": {"zero-point": -0.17, "spin–orbit": 0.0}, "dissociation_energy_of_Si(OH)(OtBu)3⁺_into_these_in_ωB97M-V_eV": 2.22}, {"dissociative ionisation": "e⁻ + Si(OH)(OtBu)3 → Si(OtBu)3 + OH⁺ + 2 e⁻", "eV": {"ωB97M-V": 18.97, "PBE0-D3(BJ)": 18.6, "r²SCAN-D4": 18.63, "B2GP-PLYP-D3(BJ)": 18.78}, "agreement": "They agree on its sign, and span 0.37 eV (2% of ωB97M-V's).", "of_which_eV": {"zero-point": -0.24, "spin–orbit": 0.0}, "dissociation_energy_of_Si(OH)(OtBu)3⁺_into_these_in_ωB97M-V_eV": 9.97}, {"dissociative attachment": "e⁻ + Si(OH)(OtBu)3 → Si(OtBu)3⁻ + OH", "eV": {"ωB97M-V": 4.57, "PBE0-D3(BJ)": 4.5, "r²SCAN-D4": 4.56, "B2GP-PLYP-D3(BJ)": 4.68}, "agreement": "They agree on its sign, and span 0.18 eV (4% of ωB97M-V's).", "of_which_eV": {"zero-point": -0.28, "spin–orbit": 0.0}}, {"dissociative attachment": "e⁻ + Si(OH)(OtBu)3 → Si(OtBu)3 + OH⁻", "eV": {"ωB97M-V": 4.29, "PBE0-D3(BJ)": 4.07, "r²SCAN-D4": 4.02, "B2GP-PLYP-D3(BJ)": 4.11}, "agreement": "They agree on its sign, and span 0.27 eV (6% of ωB97M-V's).", "of_which_eV": {"zero-point": -0.2, "spin–orbit": 0.0}}, {"ion pair": "e⁻ + Si(OH)(OtBu)3 → Si(OtBu)3⁺ + OH⁻ + e⁻", "eV": {"ωB97M-V": 9.52, "PBE0-D3(BJ)": 9.49, "r²SCAN-D4": 9.46, "B2GP-PLYP-D3(BJ)": 9.37}, "agreement": "They agree on its sign, and span 0.15 eV (2% of ωB97M-V's).", "of_which_eV": {"zero-point": -0.16, "spin–orbit": 0.0}}]}, {"parts": [{"species": "Si(OH)(OtBu)2", "name": "bis(tert-butoxo)(hydroxo)silicon", "spins": {"Si(OH)(OtBu)2": "doublet", "Si(OH)(OtBu)2⁺": "singlet", "Si(OH)(OtBu)2⁻": "singlet"}, "in_ωB97M-V_eV": {"adiabatic ionisation energy": 5.59, "adiabatic electron affinity": 1.44}}, {"species": "OtBu", "name": "tert-butoxyl radical", "spins": {"OtBu": "doublet", "OtBu⁺": "singlet", "OtBu⁻": "singlet"}, "in_ωB97M-V_eV": {"adiabatic electron affinity": 1.78}, "notes": ["OtBu⁺ has 1 stretched or broken C–C bond (2.40 Å) and 1 new C–O contact at a bonding distance (1.47 Å).", "In the search's def2-SVP, the lowest form with the neutral's bonds is a triplet 3.6 eV higher, which may not be a minimum."]}], "thresholds": [{"bond dissociation energy at 0 K": "Si(OH)(OtBu)3 → Si(OH)(OtBu)2 + OtBu", "eV": {"ωB97M-V": 5.53, "PBE0-D3(BJ)": 5.14, "r²SCAN-D4": 5.08, "B2GP-PLYP-D3(BJ)": 5.45}, "agreement": "They agree on its sign, and span 0.45 eV (8% of ωB97M-V's).", "of_which_eV": {"zero-point": -0.16, "spin–orbit": 0.0}}, {"dissociative ionisation": "e⁻ + Si(OH)(OtBu)3 → Si(OH)(OtBu)2⁺ + OtBu + 2 e⁻", "eV": {"ωB97M-V": 11.12, "PBE0-D3(BJ)": 10.93, "r²SCAN-D4": 10.9, "B2GP-PLYP-D3(BJ)": 11.09}, "agreement": "They agree on its sign, and span 0.22 eV (2% of ωB97M-V's).", "of_which_eV": {"zero-point": -0.13, "spin–orbit": 0.0}, "dissociation_energy_of_Si(OH)(OtBu)3⁺_into_these_in_ωB97M-V_eV": 2.13}, {"dissociative ionisation": "e⁻ + Si(OH)(OtBu)3 → Si(OH)(OtBu)2 + OtBu⁺ (rearranged) + 2 e⁻", "eV": {"ωB97M-V": 11.36, "PBE0-D3(BJ)": 11.05, "r²SCAN-D4": 11.01, "B2GP-PLYP-D3(BJ)": 11.26}, "agreement": "They agree on its sign, and span 0.35 eV (3% of ωB97M-V's).", "of_which_eV": {"zero-point": -0.12, "spin–orbit": 0.0}, "dissociation_energy_of_Si(OH)(OtBu)3⁺_into_these_in_ωB97M-V_eV": 2.36}, {"dissociative attachment": "e⁻ + Si(OH)(OtBu)3 → Si(OH)(OtBu)2⁻ + OtBu", "eV": {"ωB97M-V": 4.09, "PBE0-D3(BJ)": 3.96, "r²SCAN-D4": 3.97, "B2GP-PLYP-D3(BJ)": 4.25}, "agreement": "They agree on its sign, and span 0.29 eV (7% of ωB97M-V's).", "of_which_eV": {"zero-point": -0.23, "spin–orbit": 0.0}}, {"dissociative attachment": "e⁻ + Si(OH)(OtBu)3 → Si(OH)(OtBu)2 + OtBu⁻", "eV": {"ωB97M-V": 3.76, "PBE0-D3(BJ)": 3.48, "r²SCAN-D4": 3.37, "B2GP-PLYP-D3(BJ)": 3.63}, "agreement": "They agree on its sign, and span 0.39 eV (10% of ωB97M-V's).", "of_which_eV": {"zero-point": -0.21, "spin–orbit": 0.0}}, {"ion pair": "e⁻ + Si(OH)(OtBu)3 → Si(OH)(OtBu)2⁺ + OtBu⁻ + e⁻", "eV": {"ωB97M-V": 9.35, "PBE0-D3(BJ)": 9.27, "r²SCAN-D4": 9.19, "B2GP-PLYP-D3(BJ)": 9.26}, "agreement": "They agree on its sign, and span 0.16 eV (2% of ωB97M-V's).", "of_which_eV": {"zero-point": -0.18, "spin–orbit": 0.0}}]}], "notes": ["In ωB97M-V the lowest dissociative ionisation here is e⁻ + Si(OH)(OtBu)3 → Si(OH)(OtBu)2⁺ + OtBu + 2 e⁻, at 11.12 eV. It's the lowest in the other methods too.", "In ωB97M-V the lowest dissociative attachment here is e⁻ + Si(OH)(OtBu)3 → Si(OH)(OtBu)2 + OtBu⁻, at 3.76 eV. It's the lowest in the other methods too."]}, "structures": [{"species": "Si(OH)(OtBu)3", "spin": "singlet", "in_ωB97X-D3(BJ)": {"parts": [{"part": "Si", "count": 1, "Hirshfeld_charge_e": 0.54}, {"part": "OH", "count": 1, "distances_Å": {"Si–O": 1.645}, "Hirshfeld_charge_e": -0.14}, {"part": "OtBu", "count": 3, "distances_Å": {"Si–O": 1.626}, "Hirshfeld_charge_e": -0.13}], "angles_degrees": {"O–Si–O": [105, 108, 114, 115]}, "zero_point_energy_eV": 10.832, "atoms_Å": "Si 0.000 0.000 0.000; O -0.267 -1.048 -1.239; H 0.106 -0.777 -2.084; C -2.975 2.557 -0.314; C -2.400 1.337 0.406; C -2.458 1.527 1.923; C -3.141 0.066 -0.015; O -1.019 1.268 0.010; H -4.031 2.710 -0.042; H -2.909 2.422 -1.404; H -2.407 3.459 -0.041; H -3.501 1.622 2.263; H -1.994 0.669 2.432; H -1.915 2.441 2.211; H -2.732 -0.816 0.499; H -4.210 0.147 0.239; H -3.049 -0.092 -1.100; C 0.286 -2.092 3.316; C 0.259 -2.112 1.788; C 1.660 -2.370 1.230; C -0.733 -3.158 1.275; O -0.214 -0.812 1.392; H 0.982 -1.319 3.676; H -0.717 -1.864 3.710; H 0.606 -3.067 3.715; H 2.360 -1.591 1.566; H 1.651 -2.374 0.130; H 2.032 -3.346 1.577; H -0.427 -4.169 1.588; H -0.785 -3.128 0.177; H -1.737 -2.958 1.681; C 1.787 2.967 -0.338; C 2.169 1.681 0.398; C 3.665 1.398 0.256; C 1.778 1.763 1.875; O 1.502 0.578 -0.241; H 2.055 2.885 -1.403; H 0.704 3.141 -0.263; H 2.319 3.832 0.090; H 3.933 1.300 -0.807; H 4.260 2.214 0.695; H 3.926 0.458 0.766; H 2.019 0.823 2.394; H 0.700 1.951 1.987; H 2.323 2.583 2.367"}}, {"species": "Si(OH)(OtBu)3⁺", "spin": "doublet", "⟨S²⟩_in_ωB97M-V": 0.75, "starts_relaxed": {"by the learned potential": 40, "by DFT": 3}, "in_ωB97X-D3(BJ)": {"parts": [{"part": "Si", "count": 1, "Hirshfeld_charge_e": 0.58, "Hirshfeld_spin": 0.02}, {"part": "OH", "count": 1, "distances_Å": {"Si–O": 1.611}, "Hirshfeld_charge_e": -0.09, "Hirshfeld_spin": 0.0}, {"part": "OtBu", "count": 2, "distances_Å": {"Si–O": 1.599}, "Hirshfeld_charge_e": 0.0, "Hirshfeld_spin": 0.01}, {"part": "OtBu", "count": 1, "distances_Å": {"Si–O": 1.762}, "Hirshfeld_charge_e": 0.51, "Hirshfeld_spin": 0.94}], "angles_degrees": {"O–Si–O": [101, 103, 105, 113, 115, 117]}, "zero_point_energy_eV": 10.759, "atoms_Å": "Si 0.000 0.000 0.000; O -0.132 -0.881 -1.342; H -0.433 -0.493 -2.169; C -2.971 2.542 -0.051; C -2.363 1.308 0.604; C -2.336 1.430 2.124; C -3.070 0.031 0.157; O -0.966 1.266 0.144; H -4.018 2.661 0.265; H -2.947 2.453 -1.147; H -2.418 3.447 0.243; H -3.362 1.480 2.518; H -1.833 0.562 2.578; H -1.811 2.348 2.430; H -2.609 -0.861 0.611; H -4.124 0.054 0.472; H -3.046 -0.071 -0.938; C 0.852 -2.356 3.047; C 0.656 -2.248 1.539; C 1.975 -2.421 0.790; C -0.410 -3.220 1.042; O 0.168 -0.884 1.312; H 1.602 -1.631 3.397; H -0.095 -2.163 3.573; H 1.198 -3.365 3.313; H 2.713 -1.677 1.130; H 1.832 -2.320 -0.297; H 2.393 -3.421 0.982; H -0.094 -4.255 1.239; H -0.572 -3.109 -0.040; H -1.361 -3.047 1.568; C 1.681 3.108 -0.189; C 2.176 1.710 0.577; C 3.690 1.631 0.385; C 1.700 1.782 2.019; O 1.555 0.800 -0.210; H 2.009 3.071 -1.233; H 0.591 3.162 -0.092; H 2.207 3.884 0.385; H 3.956 1.608 -0.680; H 4.181 2.484 0.872; H 4.045 0.701 0.857; H 1.951 0.832 2.517; H 0.615 1.930 2.087; H 2.214 2.603 2.537"}}], "run_times": ["ωB97X-D3(BJ) relaxations of a neutral species, with its vibrations, and its single points in four functionals and with spin–orbit coupling, and its ions at that structure, its Hartree–Fock orbitals and its dipole in small fields, in PySCF, 2 runs (43 to 45 atoms): 3,853 to 4,290 s each on 32 vCPUs (AMD EPYC).", "search over the ions' shapes, conformers and spins, with the learned potential OrbMol-v2, 4 runs (14 to 45 atoms): 132 to 771 s each on 4 vCPUs (AMD EPYC).", "ωB97X-D3(BJ) relaxations of a cation, with its vibrations, and its single points in four functionals and with spin–orbit coupling, in PySCF, 2 runs (43 to 45 atoms): 2,387 to 6,412 s each on 32 vCPUs (AMD EPYC, Intel Xeon).", "ωB97X-D3(BJ) relaxations of an anion, in PySCF (45 atoms): 2,622 s on 32 vCPUs (AMD EPYC).", "ωB97X-D3(BJ) relaxations of an anion, with its vibrations, and its single points in four functionals and with spin–orbit coupling, in PySCF (43 atoms): 3,850 s on 32 vCPUs (AMD EPYC).", "ωB97X-D3(BJ) relaxations of a neutral species, with its vibrations, and its single points in four functionals and with spin–orbit coupling, and its ions at that structure, its Hartree–Fock orbitals and its dipole in small fields, in PySCF, 2 runs (2 to 14 atoms): 21 to 989 s each on 4 vCPUs (AMD EPYC).", "ωB97X-D3(BJ) relaxations of a cation, with its vibrations, and its single points in four functionals and with spin–orbit coupling, in PySCF, 2 runs (2 to 14 atoms): 16 to 421 s each on 4 vCPUs (AMD EPYC).", "ωB97X-D3(BJ) relaxations of an anion, with its vibrations, and its single points in four functionals and with spin–orbit coupling, in PySCF, 2 runs (2 to 14 atoms): 16 to 438 s each on 4 vCPUs (AMD EPYC).", "ωB97X-D3(BJ) relaxations of a neutral species, with its vibrations, and its single points in four functionals and with spin–orbit coupling, and its ions at that structure, its Hartree–Fock orbitals and its dipole in small fields, in PySCF (31 atoms): 3,042 s on 16 vCPUs (AMD EPYC).", "ωB97X-D3(BJ) relaxations of a cation, with its vibrations, and its single points in four functionals and with spin–orbit coupling, in PySCF (31 atoms): 3,520 s on 16 vCPUs (AMD EPYC).", "ωB97X-D3(BJ) relaxations of an anion, with its vibrations, and its single points in four functionals and with spin–orbit coupling, in PySCF (31 atoms): 2,767 s on 16 vCPUs (AMD EPYC)."]}